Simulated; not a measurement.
{"formula": "Sr3OSe2", "space_group": "C2/c", "property": "refractive index and optical absorption", "method": {"name": "r²SCAN+rVV10 by independent particles, moved to HSE06's gap, without excitons, local fields, phonons or spin–orbit coupling", "program": "dft", "known_error": "In our tests on 54 crystals with direct gaps over 1.2 eV, it missed the refractive index measured below the gap by 3% on average, while Abbe numbers were about a quarter too high, and absorption near the edge was often only half the measured."}, "notes": ["The onsets share the error of HSE06's gap. In our tests on 150 semiconductors to which it gave 1 to 4 eV, HSE06 missed the measured gap by 0.3 eV on average, and was up to about 1 eV too narrow in ionic ones.", "The remaining notes are on the crystal's structure and ground state.", "The gap in r²SCAN+rVV10 is typically 20 to 30% too narrow, by our tests."], "caution": "Some of these results are doubtful; see the notes after them.", "values": {"refractive_index_at_long_wavelengths": 2.1, "electronic_permittivity": 4.39, "refractive_index_at_589_nm": 2.19, "refractive_index_at_589_nm_by_polarisation": {"along b": 2.17, "at 17° from a": 2.19, "at 21° from c": 2.21}, "birefringence_at_long_wavelengths": 0.032, "birefringence_at_589_nm": 0.041, "abbe_number": 16, "onset_of_direct_absorption_at_1_per_μm_eV": 3.63, "onset_above_band_gap_eV": 0.06, "onset_of_direct_absorption_at_10_per_μm_eV": 4.21, "direct_absorption_at_589_nm_per_μm": 0, "efficiency_of_an_ideal_solar_cell_0.5_μm_thick_by_direct_absorption_percent": 0.8}, "structure": {"cell": {"a": 6.661, "b": 13.423, "c": 14.751, "beta": 94.46}, "sites": [["Sr", "4e", 0, 0.0118, 0.25], ["Sr", "4e", 0, 0.4008, 0.25], ["Sr", "8f", 0.1862, 0.3255, 0.8684], ["Sr", "8f", 0.2348, 0.0963, 0.5325], ["O", "8f", 0.2225, 0.4959, 0.8391], ["Se", "8f", 0.22, 0.2074, 0.3451], ["Se", "8f", 0.2398, 0.1032, 0.9263]], "relaxed_in": "r²SCAN+rVV10", "starting_structure": "a calculated one from the Alexandria database"}, "ground_state": {"method": "r²SCAN+rVV10", "program": "dft", "energy_above_hull_meV_per_atom": 109, "magnetic_order": "none"}, "notes_on_the_results": {"notes": ["Every transition is moved up by 0.40 eV, which makes the least direct gap 3.57 eV, as in HSE06. That is also its band gap.", "The transition across r²SCAN+rVV10's least direct gap, at Γ, is allowed: its Kane energy 2|p|²/m is 2.94 eV, as a mean over polarisations. Another strong transition lies only 0.03 eV higher, and isn't counted.", "Some polarisation reaches 1 per μm at 3.59 eV, and at 3.77 eV all of them do, a spread of 0.18 eV. The first polarisation lies at 33° from a and the last at 25° from c, 86° apart.", "Up to 11 eV, the mean ε₂, smoothed by 0.1 eV, has a peak of 6.6 at 5.9 eV.", "Spin–orbit coupling, which is left out, narrows the band gap by 0.09 eV, and may move the onsets by as much."]}, "run_times": {"this_property": ["HSE06 single point with band energies (24 atoms, 12 k-points, bands at 4 k-points): 26 s on 32 vCPUs (AMD EPYC).", "r²SCAN+rVV10 single point with independent-particle optics (24 atoms, 30 k-points, 313 bands, k·p interpolation between the k-points): 68 s on 16 vCPUs (AMD EPYC).", "r²SCAN+rVV10 single point with independent-particle optics (24 atoms, 30 k-points, 1 k-point for the optics, 111 empty bands): 36 s on 16 vCPUs (AMD EPYC).", "Together these used 42 vCPU-minutes."]}}